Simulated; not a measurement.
{"formula": "BaCa2In6O12", "space_group": "P-6", "property": "Bader charges", "method": {"name": "r²SCAN, with Bader's analysis of the density", "program": "our DFT code", "known_error": "In our tests on over 100 crystals, our DFT code's and VASP's mean charges of an element differed by 0.01 e in the median, and by about 0.3 e at most, in perchlorates, where our DFT code's match a calculation with all the electrons."}, "notes": ["A Bader charge is not an oxidation state: in a salt it's usually smaller, and in an alloy it also counts how the atoms share the space.", "Our own script averages the atoms' charges, and gives any maximum of the density on a bond between two like atoms of a non-metal or metalloid to those atoms.", "The remaining notes are on the crystal's structure and ground state.", "The gap in r²SCAN is typically 20 to 30% too narrow, by our tests."], "values": {"mean_charges_e": {"Ba": 1.56, "Ca": 1.58, "In": 1.91, "O": -1.35}, "mean_basin_volumes_Å3": {"Ba": 21.9, "Ca": 11.5, "In": 11.7, "O": 13.4}}, "structure": {"cell": {"a": 9.907, "c": 3.249}, "sites": [["Ba", "1a", 0, 0, 0], ["Ca", "1c", "1/3", "2/3", 0], ["Ca", "1f", "2/3", "1/3", 0.5], ["In", "3j", 0.005, 0.3531, 0], ["In", "3k", 0.3525, 0.3482, 0.5], ["O", "3j", 0.1126, 0.8019, 0], ["O", "3j", 0.5316, 0.3975, 0], ["O", "3k", 0.1304, 0.5285, 0.5], ["O", "3k", 0.2859, 0.1017, 0.5]], "relaxed_in": "r²SCAN", "starting_structure": "a calculated one from the Materials Project"}, "ground_state": {"method": "r²SCAN", "program": "our DFT code", "energy_above_hull_meV_per_atom": 0, "magnetic_order": "none"}, "notes_on_the_results": {"notes": ["The remaining notes are on the crystal's structure and ground state.", "The crystal's relaxation began in space group P3 with 21 atoms in the primitive cell, and ended within 0.03 Å of the higher symmetry of space group P-6."]}, "run_times": {"this_property": ["Our DFT code, r²SCAN single point with Bader charges (21 atoms, 192 k-points): 39 s on 4 vCPUs (AMD EPYC)."]}}